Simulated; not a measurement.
{"formula": "ScAu2", "space_group": "I4/mmm", "property": "the formation energy and the cohesive energy", "method": {"name": "the RPA on formation and cohesion, starting from the crystal as relaxed in r²SCAN", "program": "VASP 6.6.1", "as_run": ["VASP calculated the energy by the RPA, with exact exchange, on r²SCAN's orbitals, for the structure that r²SCAN relaxed, and moved no atom."], "by_quantity": ["formation energy, cohesive energy: RPA"], "in_general": "Exact exchange plus correlation in the random-phase approximation (RPA), on r²SCAN's orbitals, for the relaxed crystal, its elements and most free atoms, without vibrations. It takes metals and magnets. In our tests it missed 41 measured formation enthalpies by 0.05 eV per atom on average, and r²SCAN by 0.07. Twelve light insulators' cohesive energies were 0.1 to 0.4 eV per atom below the measurements in Goldzak et al. (2022). VASP gives the exchange and correlation energies. In a second check, our DFT code repeats them for the crystal and most elements, but no free atom. Our own scripts combine and extrapolate runs with several cutoffs, k-meshes, boxes and frozen cores.", "caveats": ["The error is judged from the changes with the k-mesh and from tests against a second program. The cohesive energy's error also has an allowance for the free atoms, which is largest, and partly a guess, for an open d shell. Both errors leave out the RPA's own error.", "The RPA's orbitals, r²SCAN's and not PBEsol's, were chosen here partly because they matched measured energies and volumes slightly better, in tests that may have included this crystal."]}, "notes": ["VASP calculated the energy by the RPA, with exact exchange, on r²SCAN's orbitals, for the structure that r²SCAN relaxed, and moved no atom.", "The error is judged from the changes with the k-mesh and from tests against a second program. The cohesive energy's error also has an allowance for the free atoms, which is largest, and partly a guess, for an open d shell. Both errors leave out the RPA's own error. Between two forms of one formula the elements cancel, which usually leaves an error of 0.01 to 0.025 eV per atom. The calculations went as far as 216 k-points for ScAu₂, with reduced cutoffs on the finest mesh."], "values": {"formation_energy_by_the_RPA_in_eV_per_atom": -0.83, "cohesive_energy_by_the_RPA_in_eV_per_atom": 4.33}, "structure": {"cell": {"a": 3.542, "c": 8.757}, "sites": [["Sc", "2a", 0, 0, 0], ["Au", "4e", 0, 0, 0.3368]], "relaxed_in": "r²SCAN", "starting_structure": "a calculated one from the Materials Project"}, "notes_on_the_results": {"notes": ["Formation energy by the RPA: −0.83 ± 0.03 eV per atom, from hcp Sc (space group P6_3/mmc) and fcc Au (space group Fm-3m), whose energies were found beforehand. Solid Sc and Au are as r²SCAN+rVV10 relaxed them.", "r²SCAN itself gives a formation energy of −0.874 eV per atom. From the RPA's forms of the elements, without the false moments that it gives metallic Sc, it would give about −0.89.", "Cohesive energy by the RPA: 4.33 ± 0.12 eV per atom, from free atoms, without zero-point motion. For comparison, it gives 3.9 ± 0.3 for hcp Sc and 3.29 for fcc Au, in eV per atom.", "r²SCAN itself gives a cohesive energy of 4.50 eV per atom."], "on_the_method": {"uncertainty_of_the_calculation": {"formation energy": "0.03 eV per atom", "cohesive energy": "0.12 eV per atom"}}}, "run_times": {"this_calculation": ["Choice of k-meshes: 1 s on 4 vCPUs (AMD EPYC).", "VASP, r²SCAN ground state (3 atoms, 18×18×18 k-mesh): 2.4 min on 16 vCPUs (Intel Xeon).", "VASP, RPA@r²SCAN total energy with its ground state (3 atoms, 3×3×3 k-mesh, 460 eV cutoff, all bands, 307 eV response cutoff): 6.0 min on 32 vCPUs (Intel Xeon).", "VASP, RPA@r²SCAN total energy at reduced cutoffs with its ground state, 2 runs (3 atoms, 380 eV cutoff, bands to 201 eV, 137 eV response cutoff): 51 s (3×3×3 k-mesh) and 2.5 min (4×4×4 k-mesh) on 16 vCPUs (AMD EPYC).", "VASP, RPA@r²SCAN total energy at reduced cutoffs with its ground state (3 atoms, 6×6×6 k-mesh, 380 eV cutoff, bands to 201 eV, 137 eV response cutoff): 9.2 min on 32 vCPUs (Intel Xeon).", "Together these used 9.6 vCPU-hours."]}}